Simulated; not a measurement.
{"formula": "KEr(SO4)2", "space_group": "P2_1/c", "property": "electric field gradients and quadrupole couplings", "method": {"name": "r²SCAN", "program": "our DFT code", "known_error": "In our tests on 74 crystals, 83 quadrupole couplings of various elements lay typically 10% from the measured ones, and within 25% four times in five, though small ones can be far off."}, "notes": ["The gradients are for atoms at rest. Vzz is the tensor's principal value of largest size. A coupling is the size of eQVzz/h, for the isotope's tabulated quadrupole moment Q (Stone, IAEA, INDC(NDS)-0833, 2021). A site's number counts its element's sites in the structure's order.", "Any hyperfine field from the 4f moments of Er is left out.", "The remaining notes are on the crystal's structure and ground state.", "Er is calculated as trivalent, with its 4f electrons held in the core, so their moment and levels are left out. Its PAW file is pslibrary's, regenerated with an added f projector that was set by agreement with VASP.", "The gap in r²SCAN is usually too narrow, but the 4f levels that are left out, above all Pr's and Tb's, can really lie inside a wide gap, and make the real one narrower still."], "caution": "Some of these results are doubtful; see the notes after them.", "values": {"sites": {"K": {"Vzz_1e21_V_per_m2": -2.55, "asymmetry": 0.48, "Vzz_axis": "towards a neighbouring O", "isotope": "39K", "quadrupole_coupling_size_MHz": 3.72, "highest_NQR_line_MHz": 1.93}, "Er": {"Vzz_1e21_V_per_m2": null}, "S1": {"Vzz_1e21_V_per_m2": -0.64, "asymmetry": 0.8, "isotope": "33S", "quadrupole_coupling_size_MHz": 1.07, "highest_NQR_line_MHz": 0.592}, "S2": {"Vzz_1e21_V_per_m2": -0.96, "asymmetry": 0.37, "isotope": "33S", "quadrupole_coupling_size_MHz": 1.61, "highest_NQR_line_MHz": 0.825}, "O1": {"Vzz_1e21_V_per_m2": 14.1, "asymmetry": 0.13, "isotope": "17O", "quadrupole_coupling_size_MHz": 8.71, "highest_NQR_line_MHz": 2.6}, "O2": {"Vzz_1e21_V_per_m2": 12.9, "asymmetry": 0.16, "isotope": "17O", "quadrupole_coupling_size_MHz": 8.01, "highest_NQR_line_MHz": 2.39}, "O3": {"Vzz_1e21_V_per_m2": 13.6, "asymmetry": 0.18, "isotope": "17O", "quadrupole_coupling_size_MHz": 8.43, "highest_NQR_line_MHz": 2.51}, "O4": {"Vzz_1e21_V_per_m2": 13.6, "asymmetry": 0.07, "isotope": "17O", "quadrupole_coupling_size_MHz": 8.45, "highest_NQR_line_MHz": 2.53}, "O5": {"Vzz_1e21_V_per_m2": 13.0, "asymmetry": 0.06, "isotope": "17O", "quadrupole_coupling_size_MHz": 8.06, "highest_NQR_line_MHz": 2.41}, "O6": {"Vzz_1e21_V_per_m2": 14.3, "asymmetry": 0.08, "isotope": "17O", "quadrupole_coupling_size_MHz": 8.83, "highest_NQR_line_MHz": 2.65}, "O7": {"Vzz_1e21_V_per_m2": 13.9, "asymmetry": 0.03, "isotope": "17O", "quadrupole_coupling_size_MHz": 8.6, "highest_NQR_line_MHz": 2.58}, "O8": {"Vzz_1e21_V_per_m2": 14.1, "asymmetry": 0.11, "isotope": "17O", "quadrupole_coupling_size_MHz": 8.7, "highest_NQR_line_MHz": 2.61}}}, "structure": {"cell": {"a": 5.424, "b": 13.317, "c": 10.005, "beta": 119.7}, "sites": [["K", "4e", 0.08, 0.087, 0.3345], ["Er", "4e", 0.4115, 0.65, 0.6941], ["S", "4e", 0.1418, 0.6619, 0.8942], ["S", "4e", 0.3279, 0.1158, 0.0765], ["O", "4e", 0.0255, 0.0973, 0.9669], ["O", "4e", 0.0835, 0.7326, 0.7691], ["O", "4e", 0.1147, 0.1014, 0.6426], ["O", "4e", 0.2425, 0.7099, 0.0442], ["O", "4e", 0.3664, 0.5931, 0.9018], ["O", "4e", 0.3556, 0.2137, 0.1517], ["O", "4e", 0.4381, 0.0353, 0.1933], ["O", "4e", 0.4894, 0.1175, 0.9934]], "relaxed_in": "r²SCAN", "starting_structure": "a calculated one from the Materials Project"}, "ground_state": {"method": "r²SCAN", "program": "our DFT code", "energy_above_hull_meV_per_atom": 0, "magnetic_order_without_4f_moments": "none"}, "notes_on_the_results": {"notes": ["In 10²¹ V/m², Vzz comes out as −8.23 (asymmetry 0.52) at Er. That isn't given as a value, since the 4f electrons are frozen as a round shell, which leaves out their own gradient.", "Where the asymmetry is near 1, Vzz's sign and axis say little.", "The remaining notes are on the crystal's structure and ground state.", "Learned potentials relaxed some other structures of this formula and put them higher, and DFT didn't calculate them, so one may still be lower."]}, "run_times": {"this_property": ["Our DFT code, r²SCAN single point with electric field gradients (48 atoms, 60 k-points): 29 s on 16 vCPUs (AMD EPYC)."]}}